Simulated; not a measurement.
{"material": "amorphous SiO₂/largely crystalline HfO₂ with an oxide layer of 75% Al and 25% Ac", "family": "dipole layers between amorphous silica and largely crystalline hafnia", "design": {"dopant": "Ac", "codopant": "Al", "share": 75}, "added_cations_1e14_per_cm2": {"Ac": 1.81, "Al": 5.44}, "method": "Learned potentials made this structure. NEP89 quenched the two films, and PET-MAD relaxed them, and then, with every mass set to 25 u, melted the middle of the stack at 5000 K, held it at 3200 K for 4.5 ps, cooled it to 1400 K in 9 ps and then to 100 K, and relaxed it. r²SCAN at 500 eV (PAW, Γ point, dipole correction) then relaxed it for up to 12 steps, towards 0.12 eV/Å. Atoms tagged 0 stayed where the potentials put them, and those tagged 2 moved as one body. The undoped stacks' and crystalline oxides' values were calculated beforehand in the DFT code, with the same PAW files. A threshold shift is the vacuum step of a blank, which is the same stack with a layer of HfO₂, less this stack's.", "check_against_measurements": "This method missed its check: for six elements, differences between mean shifts were 0.32 V off, where 0.25 was allowed and predicting no change gives 0.44. That supports a large change's direction, and not its size. The other quantities are unchecked. No measured shift was compared for Ac. Measured with Al alone, in other stacks: +40 mV for each 10¹⁴/cm² (Suarez-Segovia et al., IEEE Electron Device Letters), and +0.12 V for 0.56 nm of its oxide (Zheng et al., IEEE Transactions on Electron Devices, 2022).", "limits": "There is no silicon channel, gate metal or fixed charge, and the layer was put at the interface by hand. The potentials have no explicit long-range electrostatics. PET-MAD's energies favour large dipoles more than r²SCAN's do, so it probably exaggerates differences between layers. The slab's free faces can set its gap. The melt's height is fixed by an assumed volume for each oxide, which the added thickness mostly repeats.", "note": "This is one small glass. Its step scatters from glass to glass by 0.6 to 1.2 V, depending on the layer, so only the mean of many is a prediction. A state's shares are as the DFT code divides it among the atoms, and another division would give other shares.", "zero_of_the_shifts": "The blank only adds HfO₂ to HfO₂, which should shift nothing, yet its vacuum step lies 0.26 ± 0.05 V from that of the stack with no layer, for an unknown cause. So the zero of these shifts is unsure by about that much, and those from the blank were mostly more negative than the measured ones. This layer's mean shift is negative from the blank and positive from the stack with no layer, so the calculation doesn't show which way it moves a threshold.", "threshold_shift_of_all_cells_V": {"mean": -0.082, "standard_error": 0.082, "cells": 128, "mean_from_the_stack_with_no_layer": 0.183}, "r2SCAN": {"vacuum_step_hafnia_less_silica_eV": -0.903, "slab_gap_eV": 3.432, "highest_filled_state_shares": {"O": 0.92, "Si": 0.0, "Hf": 0.02, "Al": 0.02, "Ac": 0.04}, "lowest_empty_state_shares": {"O": 0.39, "Si": 0.0, "Hf": 0.6, "Al": 0.0, "Ac": 0.0}, "threshold_shift_V": -0.724, "largest_force_left_eV_per_angstrom": 0.043, "dopants": {"Ac": {"effective_coordination_number": 4.92, "oxygen_bond_angstrom": 2.491, "share_of_its_oxygens_on_Si": 0.54, "share_of_its_oxygens_on_Hf": 0.46}, "Al": {"effective_coordination_number": 4.03, "oxygen_bond_angstrom": 1.786, "share_of_its_oxygens_on_Si": 0.36, "share_of_its_oxygens_on_Hf": 0.64}}, "Si_O_Si_bridges": 43, "oxygens_on_one_Si": 10, "O_O_bonds": 0}, "structure_from_the_learned_potentials": {"cell_angstrom": [10.5, 10.5, 29.0], "elements": "O O O Si O Si Si Si O O O O O O Si O Si Si O O O O O O Si O Si O O Si Si Si O Si O O O Si Si O O O O O O O O Si O O O Si O Si O O O O O O Si O Si O Si O Si O Si O Si O O O O O O O Hf O O O O O O Hf Hf Hf O Hf O Hf O O Hf O O O O O O O O O O Hf O O Hf O O O O Hf O Hf Hf O O O O Hf O Hf O O Hf O O O Hf Hf O O Hf Hf Hf Hf O Hf Hf O O Hf O Al O O O Al O O O Al O Al O Ac O O Al O Ac Al", "tags": "10100011111111100111100011000101010111110011101110101110000000100111000011211211212212221111122212121121122211221111222221211221111121222221222111111111111111111111", "positions_angstrom": [[7.038, 7.32, 11.096], [4.009, 0.845, 5.923], [0.71, 10.332, 11.522], [4.506, 9.771, 6.038], [3.148, 3.468, 6.39], [2.521, 4.906, 6.987], [3.553, 4.925, 9.918], [9.391, 2.848, 9.494], [1.82, 1.853, 12.487], [8.35, 4.415, 13.011], [9.225, 1.881, 13.357], [3.385, 6.158, 13.571], [2.653, 5.852, 10.91], [8.364, 7.034, 13.794], [5.21, 2.396, 12.425], [4.399, 2.02, 8.283], [7.486, 9.611, 6.229], [3.872, 2.032, 9.839], [4.578, 3.766, 12.949], [2.715, 0.941, 10.207], [7.401, 9.578, 12.314], [7.993, 0.663, 6.088], [10.472, 0.589, 6.472], [8.596, 8.468, 5.815], [7.401, 8.978, 10.865], [6.127, 5.829, 13.791], [9.773, 7.464, 6.371], [3.448, 8.718, 5.327], [9.188, 4.302, 8.5], [2.794, 1.35, 13.71], [3.411, 1.947, 6.985], [7.724, 5.507, 14.017], [0.634, 7.739, 5.481], [1.33, 1.271, 11.046], [2.069, 1.305, 7.644], [2.652, 10.328, 14.311], [2.276, 8.153, 12.274], [9.445, 8.148, 14.407], [3.149, 6.817, 12.11], [8.499, 2.95, 10.853], [2.666, 6.396, 6.279], [0.243, 10.16, 8.868], [8.701, 9.026, 9.944], [3.104, 3.422, 10.171], [4.593, 7.421, 11.555], [9.349, 5.873, 6.298], [6.119, 9.642, 10.05], [0.83, 8.761, 11.865], [0.455, 7.995, 10.472], [8.902, 1.745, 8.366], [5.14, 2.046, 10.825], [9.834, 4.478, 7.012], [5.138, 5.255, 10.269], [8.266, 2.852, 12.493], [0.33, 2.261, 10.157], [1.863, 9.152, 7.167], [10.144, 7.732, 7.948], [6.03, 9.548, 5.456], [9.42, 3.087, 6.206], [0.948, 4.583, 7.161], [9.185, 1.55, 6.766], [3.348, 5.159, 8.344], [5.65, 6.774, 10.446], [7.209, 9.273, 7.792], [2.166, 7.961, 6.052], [6.773, 2.314, 12.787], [10.127, 8.7, 9.268], [7.878, 5.108, 15.556], [1.078, 0.036, 7.528], [4.611, 9.432, 7.636], [5.838, 8.989, 8.59], [5.655, 7.423, 8.978], [3.466, 6.173, 18.003], [6.955, 7.886, 16.002], [1.65, 4.502, 23.621], [0.336, 4.534, 16.951], [8.379, 7.989, 19.8], [4.089, 0.992, 23.671], [7.137, 9.889, 16.263], [8.283, 0.902, 19.472], [1.686, 2.755, 21.664], [0.208, 0.865, 15.825], [1.649, 1.001, 23.617], [6.902, 7.996, 23.622], [0.533, 1.056, 20.077], [5.527, 4.496, 22.148], [0.279, 4.498, 22.145], [8.195, 6.245, 23.245], [3.096, 0.95, 19.686], [7.37, 2.785, 19.53], [5.451, 10.126, 15.189], [2.038, 6.253, 19.557], [8.967, 2.906, 18.178], [4.092, 4.494, 23.672], [5.527, 0.994, 22.149], [9.34, 0.997, 23.673], [8.728, 6.223, 17.944], [1.688, 9.746, 21.663], [5.759, 9.852, 17.921], [9.343, 4.496, 23.671], [3.182, 0.396, 16.942], [0.574, 8.044, 20.073], [9.658, 2.749, 21.855], [3.412, 2.802, 17.931], [10.15, 7.604, 15.739], [8.193, 9.744, 23.247], [9.663, 9.75, 21.858], [4.41, 2.744, 21.858], [7.166, 9.699, 19.577], [6.099, 6.175, 17.848], [6.937, 6.247, 21.662], [9.661, 6.247, 21.852], [3.111, 8.332, 19.294], [4.596, 4.427, 18.062], [5.799, 7.959, 19.888], [9.688, 1.034, 17.822], [8.192, 2.746, 23.248], [4.412, 9.743, 21.855], [6.938, 9.741, 21.664], [6.902, 4.498, 23.618], [1.651, 7.995, 23.615], [4.586, 1.17, 18.356], [1.688, 6.243, 21.659], [9.883, 8.024, 18.333], [0.561, 4.537, 19.768], [4.412, 6.244, 21.855], [0.276, 1.0, 22.148], [5.795, 0.928, 20.026], [5.959, 2.706, 18.045], [5.826, 4.552, 19.914], [1.746, 9.878, 19.612], [1.924, 2.761, 19.499], [9.343, 7.994, 23.668], [0.957, 6.811, 17.999], [0.279, 7.996, 22.143], [5.53, 7.994, 22.148], [2.943, 6.244, 23.244], [2.942, 2.746, 23.247], [4.092, 7.994, 23.672], [7.261, 6.204, 19.632], [2.943, 9.743, 23.246], [6.935, 2.745, 21.665], [6.899, 0.995, 23.618], [4.598, 7.839, 18.047], [4.337, 1.242, 13.156], [1.81, 1.515, 16.338], [1.015, 2.041, 17.836], [8.676, 9.604, 14.703], [3.105, 4.479, 19.694], [3.722, 9.861, 15.616], [8.431, 9.505, 17.809], [4.327, 4.745, 15.948], [10.421, 8.415, 13.146], [9.769, 4.508, 18.366], [3.812, 8.233, 16.245], [9.315, 0.878, 14.776], [2.502, 2.347, 14.96], [5.915, 8.34, 13.583], [8.21, 1.105, 16.198], [8.401, 4.571, 19.796], [7.468, 6.343, 16.671], [0.451, 9.767, 18.096], [1.652, 5.932, 15.907], [4.612, 4.941, 14.221]]}, "structure_after_r2SCAN": {"cell_angstrom": [10.5, 10.5, 29.0], "elements": "O O O Si O Si Si Si O O O O O O Si O Si Si O O O O O O Si O Si O O Si Si Si O Si O O O Si Si O O O O O O O O Si O O O Si O Si O O O O O O Si O Si O Si O Si O Si O Si O O O O O O O Hf O O O O O O Hf Hf Hf O Hf O Hf O O Hf O O O O O O O O O O Hf O O Hf O O O O Hf O Hf Hf O O O O Hf O Hf O O Hf O O O Hf Hf O O Hf Hf Hf Hf O Hf Hf O O Hf O Al O O O Al O O O Al O Al O Ac O O Al O Ac Al", "tags": "10100011111111100111100011000101010111110011101110101110000000100111000011211211212212221111122212121121122211221111222221211221111121222221222111111111111111111111", "positions_angstrom": [[7.044, 7.374, 11.107], [4.009, 0.845, 5.923], [0.705, 10.471, 11.484], [4.506, 9.771, 6.038], [3.148, 3.468, 6.39], [2.521, 4.906, 6.987], [3.559, 4.983, 9.924], [9.373, 2.89, 9.464], [1.771, 2.072, 12.409], [8.313, 4.705, 12.909], [9.309, 2.219, 13.236], [3.371, 6.349, 13.486], [2.636, 5.954, 10.854], [8.345, 7.347, 13.723], [5.251, 2.606, 12.359], [4.399, 2.02, 8.283], [7.486, 9.611, 6.229], [3.904, 2.103, 9.842], [4.63, 3.991, 12.863], [2.744, 1.021, 10.224], [7.373, 9.691, 12.275], [7.993, 0.663, 6.088], [10.472, 0.589, 6.472], [8.596, 8.468, 5.815], [7.391, 9.026, 10.859], [6.111, 6.088, 13.697], [9.773, 7.464, 6.371], [3.448, 8.718, 5.327], [9.188, 4.302, 8.5], [2.786, 1.621, 13.606], [3.411, 1.947, 6.985], [7.712, 5.815, 13.92], [0.634, 7.739, 5.481], [1.333, 1.398, 11.001], [2.069, 1.305, 7.644], [2.62, 10.617, 14.234], [2.308, 8.33, 12.181], [9.39, 8.494, 14.346], [3.135, 6.967, 12.012], [8.479, 3.115, 10.792], [2.666, 6.396, 6.279], [0.243, 10.16, 8.868], [8.679, 9.051, 9.918], [3.109, 3.481, 10.186], [4.581, 7.535, 11.471], [9.349, 5.873, 6.298], [6.101, 9.67, 10.03], [0.835, 8.91, 11.832], [0.435, 8.064, 10.491], [8.902, 1.745, 8.366], [5.214, 2.204, 10.766], [9.834, 4.478, 7.012], [5.135, 5.301, 10.293], [8.267, 3.125, 12.425], [0.324, 2.338, 10.088], [1.863, 9.152, 7.167], [10.144, 7.732, 7.948], [6.03, 9.548, 5.456], [9.42, 3.087, 6.206], [0.948, 4.583, 7.161], [9.185, 1.55, 6.766], [3.348, 5.159, 8.344], [5.668, 6.817, 10.459], [7.209, 9.273, 7.792], [2.166, 7.961, 6.052], [6.804, 2.526, 12.772], [10.104, 8.714, 9.263], [7.872, 5.468, 15.472], [1.078, 0.036, 7.528], [4.611, 9.432, 7.636], [5.838, 8.989, 8.59], [5.655, 7.423, 8.978], [3.512, 6.657, 17.888], [6.988, 8.322, 15.86], [1.682, 5.013, 23.458], [0.44, 4.999, 16.86], [8.408, 8.469, 19.621], [4.121, 1.504, 23.507], [7.162, 10.348, 16.092], [8.312, 1.388, 19.311], [1.717, 3.266, 21.501], [0.261, 1.286, 15.687], [1.681, 1.512, 23.454], [6.934, 8.507, 23.458], [0.554, 1.553, 19.915], [5.558, 5.007, 21.984], [0.31, 5.009, 21.982], [8.227, 6.756, 23.082], [3.124, 1.441, 19.56], [7.401, 3.267, 19.374], [5.454, 10.559, 15.074], [2.056, 6.744, 19.4], [8.996, 3.393, 18.017], [4.124, 5.006, 23.508], [5.558, 1.505, 21.985], [9.371, 1.508, 23.51], [8.762, 6.658, 17.81], [1.719, 10.257, 21.5], [5.787, 10.328, 17.774], [9.374, 5.008, 23.508], [3.197, 0.808, 16.847], [0.602, 8.549, 19.908], [9.69, 3.26, 21.692], [3.438, 3.254, 17.801], [10.037, 8.039, 15.745], [8.225, 10.255, 23.083], [9.695, 10.261, 21.694], [4.442, 3.255, 21.694], [7.203, 10.179, 19.413], [6.139, 6.648, 17.702], [6.968, 6.758, 21.499], [9.693, 6.758, 21.689], [3.147, 8.852, 19.112], [4.612, 4.888, 17.949], [5.829, 8.449, 19.733], [9.702, 1.514, 17.664], [8.224, 3.257, 23.085], [4.443, 10.254, 21.692], [6.97, 10.252, 21.501], [6.933, 5.01, 23.455], [1.683, 8.506, 23.452], [4.612, 1.641, 18.23], [1.719, 6.754, 21.496], [9.912, 8.506, 18.128], [0.58, 5.045, 19.633], [4.444, 6.755, 21.692], [0.307, 1.511, 21.984], [5.836, 1.43, 19.871], [5.986, 3.185, 17.905], [5.852, 5.053, 19.772], [1.768, 10.367, 19.447], [1.94, 3.245, 19.337], [9.375, 8.506, 23.504], [0.997, 7.308, 17.852], [0.31, 8.507, 21.98], [5.562, 8.505, 21.985], [2.974, 6.755, 23.08], [2.973, 3.257, 23.083], [4.123, 8.505, 23.508], [7.306, 6.679, 19.481], [2.975, 10.254, 23.082], [6.967, 3.256, 21.502], [6.93, 1.506, 23.455], [4.651, 8.308, 17.912], [4.309, 1.478, 13.025], [1.845, 1.928, 16.218], [1.046, 2.485, 17.684], [8.717, 9.998, 14.563], [3.123, 4.954, 19.547], [3.744, 10.278, 15.53], [8.439, 9.992, 17.649], [4.338, 5.13, 15.853], [10.482, 8.587, 13.152], [9.807, 4.994, 18.217], [3.876, 8.627, 16.071], [9.378, 1.24, 14.652], [2.586, 2.671, 14.821], [5.774, 8.583, 13.569], [8.247, 1.551, 16.02], [8.432, 5.043, 19.668], [7.516, 6.776, 16.529], [0.465, 10.25, 17.937], [1.75, 6.421, 15.783], [4.623, 5.171, 14.13]]}, "run_times": ["melt and quench of 2 cells with the learned potential PET-MAD, 64 runs (164 atoms): 2,962 to 7,570 s each on 4 vCPUs (AMD EPYC).", "r²SCAN relaxation, 128 runs (164 atoms): 256 to 1,338 s each on 16 vCPUs (AMD EPYC, Intel Xeon).", "HSE06 single point, 4 runs (164 atoms): 573 to 1,251 s each on 16 vCPUs (AMD EPYC, Intel Xeon)."]}